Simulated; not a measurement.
{"formula": "In2O3", "space_group": "Pbca", "property": "phonon spectrum", "method": {"name": "harmonic phonons by finite displacements in r²SCAN", "program": "The DFT code for the forces and phonopy 4.13 for the interpolation, with our own scripts for the force constants and sums", "known_error": "In our tests of r²SCAN on insulators without moments, the highest optical frequency at Γ, without any longitudinal shift, was typically 1.3% from the measured one (91 crystals) and the entropy at 298 K 1.2% (62), with nine in ten within about 6 and 4%, but one soft polar mode was 30% too low."}, "notes": ["The force constants are from frozen waves at 8 distinct wavevectors, on a superlattice that is at least 11 Å across.", "The LO–TO splitting is from Born charges and ε∞ found by perturbation theory with r²SCAN.", "The sums over the modes are given whether or not the crystal survives to each temperature, and leave out anharmonicity and thermal expansion.", "An instability between the calculated wavevectors could be missed, as could a weak one to a uniform strain.", "The Debye temperature is that of a Debye spectrum with the same mean frequency, and can lie far from the usual one, which rests on the sound waves.", "The dispersion's lines are in the reciprocal axes of the conventional cell, and run from Γ up to the wave that doubles the primitive cell. A point with * is interpolated, which is least sure for the lowest branches, and can make a real mode imaginary. At ζ = 0 the longitudinal modes have their shift for that direction. Only the lowest and the highest modes are listed, and … stands for the rest.", "Wavevectors q are in the reciprocal axes of the conventional cell.", "The remaining notes are on the crystal's structure and ground state.", "A real form can lie above another if it is made at high pressure or temperature. DFT can also misrank two forms, as r²SCAN puts rutile above anatase, and hcp Co above bcc.", "The gap of an oxide of Zn, Cd, In or tetravalent Sn in r²SCAN is often half the real one."], "caution": "The crystal's structure or ground state is in some doubt; see the notes after the results.", "values": {"has_imaginary_modes": false, "highest_frequency_cm-1": 617, "optical_frequencies_at_gamma_cm-1": [62, 63, 66, 68, 92, 105, 105, 108, 111, 113, 117, 123, 124, 129, 131, 142, 145, 146, 146, 147, 151, 151, 152, 155, 166, 169, 170, 170, 171, 175, 176, 183, 188, 190, 192, 197, 201, 220, 223, 237, 241, 244, 244, 245, 254, 267, 272, 275, 276, 276, 278, 284, 286, 288, 295, 302, 309, 316, 319, 320, 324, 324, 329, 336, 345, 348, 355, 359, 365, 367, 368, 383, 389, 394, 415, 416, 420, 429, 436, 436, 437, 437, 447, 450, 452, 453, 455, 471, 473, 475, 482, 486, 493, 495, 508, 515, 519, 529, 529, 532, 537, 541, 541, 552, 559, 559, 560, 565, 586, 591, 594, 597, 599, 610, 613, 615, 617], "frequencies_at_zone_boundary_cm-1": {"q = (0, 0, 1/2)": [33, 33, 34, 34, 61, 61, 84, 84, 95, 95, 109, 109, 111, 111, 128, 128, 135, 135, 143, 143, 150, 150, 150, 150, 154, 154, 159, 159, 163, 163, 174, 174, 176, 176, 185, 185, 192, 192, 195, 195, 227, 227, 232, 232, 245, 245, 252, 252, 273, 273, 274, 274, 281, 281, 285, 285, 299, 299, 304, 304, 318, 318, 324, 324, 338, 338, 342, 342, 347, 347, 365, 365, 366, 366, 389, 389, 402, 402, 429, 429, 436, 436, 437, 437, 444, 444, 449, 449, 472, 472, 473, 473, 480, 480, 488, 488, 515, 515, 521, 521, 530, 530, 541, 541, 546, 546, 559, 559, 562, 562, 584, 584, 596, 596, 597, 597, 611, 611, 617, 617], "q = (0, 1/2, 0)": [74, 74, 84, 84, 96, 96, 96, 96, 99, 99, 104, 104, 110, 110, 114, 114, 114, 114, 118, 118, 134, 134, 143, 143, 152, 152, 156, 156, 189, 189, 192, 192, 195, 195, 200, 200, 207, 207, 210, 210, 211, 211, 219, 219, 223, 223, 230, 230, 270, 270, 274, 274, 283, 283, 297, 297, 299, 299, 308, 308, 334, 334, 341, 341, 343, 343, 356, 356, 370, 370, 374, 374, 391, 391, 397, 397, 404, 404, 409, 409, 416, 416, 416, 416, 440, 440, 453, 453, 465, 465, 475, 475, 491, 491, 492, 492, 521, 521, 521, 521, 530, 530, 533, 533, 539, 539, 551, 551, 573, 573, 574, 574, 599, 599, 604, 604, 609, 609, 615, 615], "q = (1/2, 0, 0)": [77, 77, 86, 86, 94, 94, 96, 96, 103, 103, 105, 105, 106, 106, 112, 112, 112, 112, 120, 120, 130, 130, 146, 146, 156, 156, 174, 174, 175, 175, 192, 192, 194, 194, 197, 197, 201, 201, 204, 204, 217, 217, 218, 218, 228, 228, 235, 235, 254, 254, 258, 258, 261, 261, 279, 279, 296, 296, 311, 311, 318, 318, 331, 331, 352, 352, 356, 356, 380, 380, 383, 383, 396, 396, 398, 398, 401, 401, 413, 413, 419, 419, 423, 423, 431, 431, 434, 434, 459, 459, 467, 467, 476, 476, 479, 479, 502, 502, 506, 506, 518, 518, 523, 523, 563, 563, 568, 568, 581, 581, 585, 585, 604, 604, 604, 604, 615, 615, 616, 616], "q = (0, 1/2, 1/2)": [82, 82, 82, 82, 88, 88, 88, 88, 106, 106, 106, 106, 111, 111, 111, 111, 123, 123, 123, 123, 129, 129, 129, 129, 159, 159, 159, 159, 187, 187, 187, 187, 197, 197, 197, 197, 210, 210, 210, 210, 216, 216, 216, 216, 227, 227, 227, 227, 271, 271, 271, 271, 291, 291, 291, 291, 303, 303, 303, 303, 335, 335, 335, 335, 355, 355, 355, 355, 369, 369, 369, 369, 394, 394, 394, 394, 407, 407, 407, 407, 416, 416, 416, 416, 446, 446, 446, 446, 468, 468, 468, 468, 495, 495, 495, 495, 523, 523, 523, 523, 527, 527, 527, 527, 548, 548, 548, 548, 574, 574, 574, 574, 601, 601, 601, 601, 613, 613, 613, 613], "q = (1/2, 0, 1/2)": [82, 82, 82, 82, 92, 92, 92, 92, 106, 106, 106, 106, 110, 110, 110, 110, 119, 119, 119, 119, 131, 131, 131, 131, 172, 172, 172, 172, 181, 181, 181, 181, 193, 193, 193, 193, 202, 202, 202, 202, 223, 223, 223, 223, 229, 229, 229, 229, 256, 256, 256, 256, 269, 269, 269, 269, 307, 307, 307, 307, 322, 322, 322, 322, 355, 355, 355, 355, 381, 381, 381, 381, 395, 395, 395, 395, 408, 408, 408, 408, 422, 422, 422, 422, 432, 432, 432, 432, 463, 463, 463, 463, 478, 478, 478, 478, 505, 505, 505, 505, 520, 520, 520, 520, 565, 565, 565, 565, 583, 583, 583, 583, 604, 604, 604, 604, 616, 616, 616, 616], "q = (1/2, 1/2, 1/2)": [94, 94, 94, 94, 102, 102, 102, 102, 108, 108, 108, 108, 114, 114, 114, 114, 117, 117, 117, 117, 132, 132, 132, 132, 142, 142, 142, 142, 147, 147, 147, 147, 193, 193, 193, 193, 201, 201, 201, 201, 235, 235, 235, 235, 247, 247, 247, 247, 283, 283, 283, 283, 287, 287, 287, 287, 313, 313, 313, 313, 313, 313, 313, 313, 352, 352, 352, 352, 353, 353, 353, 353, 396, 396, 396, 396, 414, 414, 414, 414, 439, 439, 439, 439, 448, 448, 448, 448, 476, 476, 476, 476, 483, 483, 483, 483, 515, 515, 515, 515, 528, 528, 528, 528, 548, 548, 548, 548, 573, 573, 573, 573, 597, 597, 597, 597, 611, 611, 611, 611], "q = (1/2, 1/2, 0)": [94, 94, 94, 94, 102, 102, 102, 102, 107, 107, 107, 107, 113, 113, 113, 113, 119, 119, 119, 119, 131, 131, 131, 131, 142, 142, 142, 142, 147, 147, 147, 147, 186, 186, 186, 186, 211, 211, 211, 211, 229, 229, 229, 229, 248, 248, 248, 248, 281, 281, 281, 281, 290, 290, 290, 290, 310, 310, 310, 310, 316, 316, 316, 316, 350, 350, 350, 350, 355, 355, 355, 355, 394, 394, 394, 394, 419, 419, 419, 419, 434, 434, 434, 434, 450, 450, 450, 450, 475, 475, 475, 475, 485, 485, 485, 485, 515, 515, 515, 515, 528, 528, 528, 528, 548, 548, 548, 548, 573, 573, 573, 573, 597, 597, 597, 597, 611, 611, 611, 611]}, "dispersion_cm-1": {"(ζ, 0, 0)": {"ζ = 0": [0, 0, 0, 62, 63, 66, 68, 92, 105, 105, 108, 111, 113, 117, 123, 124, 129, "…", 599, 613, 614, 615, 617], "ζ = 1/4*": [42, 48, 68, 72, 77, 77, 95, 99, 100, 103, 106, 110, 111, 116, 116, "…", 603, 615, 615, 615, 617], "ζ = 1/2": [77, 77, 86, 86, 94, 94, 96, 96, 103, 103, 105, 105, 106, 106, 112, 112, 112, 112, 120, 120, 130, 130, 146, 146, 156, 156, 174, 174, 175, 175, "…", 581, 581, 585, 585, 604, 604, 604, 604, 615, 615, 616, 616]}, "(0, ζ, 0)": {"ζ = 0": [0, 0, 0, 62, 63, 66, 68, 92, 105, 105, 108, 111, 113, 117, 123, 125, 129, "…", 609, 610, 613, 615, 617], "ζ = 1/4*": [42, 47, 71, 72, 78, 81, 84, 96, 96, 98, 111, 115, 115, 120, 121, 122, "…", 600, 608, 610, 611, 617, 617], "ζ = 1/2": [74, 74, 84, 84, 96, 96, 96, 96, 99, 99, 104, 104, 110, 110, 114, 114, 114, 114, 118, 118, 134, 134, 143, 143, 152, 152, 156, 156, 189, 189, 192, 192, "…", 574, 574, 599, 599, 604, 604, 609, 609, 615, 615]}, "(0, 0, ζ)": {"ζ = 0": [0, 0, 0, 62, 64, 66, 68, 92, 105, 105, 108, 111, 113, 117, 123, 124, 129, "…", 599, 610, 613, 615, 617], "ζ = 1/4*": [17, 17, 31, 49, 51, 75, 82, 87, 93, 105, 107, 108, 109, 118, 126, "…", 598, 611, 613, 616, 617], "ζ = 1/2": [33, 33, 34, 34, 61, 61, 84, 84, 95, 95, 109, 109, 111, 111, 128, 128, 135, 135, 143, 143, 150, 150, 150, 150, 154, 154, 159, 159, 163, 163, "…", 584, 584, 596, 596, 597, 597, 611, 611, 617, 617]}}, "density_of_states": {"bin_width_cm-1": 40, "percent_of_modes": [0, 2, 12, 10, 7, 8, 5, 7, 6, 6, 8, 7, 6, 6, 6, 5]}, "mean_frequency_cm-1": 325, "mean_frequency_by_element_cm-1": {"In": 173, "O": 426}, "debye_temperature_of_the_mean_frequency_K": 623, "widest_gap_cm-1": 0, "zero_point_energy_meV_per_atom": 60.4, "vibrational_free_energy_meV_per_atom": {"50 K": 60, "100 K": 59, "200 K": 49, "298 K": 31, "600 K": -60, "1000 K": -237}, "vibrational_entropy_J_per_K_mol_atoms": {"50 K": 1.3, "100 K": 5.1, "200 K": 13.5, "298 K": 20.7, "600 K": 36.1, "1000 K": 48.4}, "isochoric_heat_capacity_J_per_K_mol_atoms": {"50 K": 3.1, "100 K": 8.4, "200 K": 16.1, "298 K": 19.9, "600 K": 23.5, "1000 K": 24.4}, "isochoric_specific_heat_at_298_K_J_per_g_K": 0.358, "mean_on_site_force_constant_N_per_m": {"In": 255, "O": 185}, "rms_displacement_along_one_axis_at_298_K_Å": {"In": 0.064, "O": 0.074}, "rms_displacement_along_one_axis_at_0_K_Å": {"In": 0.032, "O": 0.054}, "rms_displacement_by_axis_at_298_K_Å": {"In": {"a": 0.062, "b": 0.065, "c": 0.065}, "O": {"a": 0.072, "b": 0.076, "c": 0.075}}}, "measured": ["Measured on In2O3 (Ia-3): heat capacity 92 J/(mol K) (298.15 K).", "Measured on In2O3 (Ia-3): heat capacity 94 J/(mol K) (323 K).", "Measured on In2O3 (cubic bixbyite, Ia-3): highest zone-centre phonon 628 cm⁻¹ (powder, 300 K, Raman scattering).", "Measured on In2O3 (cubic bixbyite, Ia-3): highest zone-centre phonon 636.2 cm⁻¹ (single crystal, 10 K, Raman spectroscopy).", "Measured on In2O3 (Ia-3): standard entropy 104.2 J/(mol K), or 20.84 J/(K·mol of atoms) (298 K).", "Measured on In2O3 (Ia-3): standard entropy 21.6 J/(K·mol of atoms) (298 K).", "Measured on In2O3 (cubic, Ia-3): standard entropy 104 J/(mol K), or 20.8 J/(K·mol of atoms)."], "structure": {"cell": {"a": 5.515, "b": 5.701, "c": 15.948}, "sites": [["In", "8c", 0.0001, 0.2026, 0.0707], ["In", "8c", 0.0025, 0.2432, 0.8182], ["O", "8c", 0.141, 0.1218, 0.2018], ["O", "8c", 0.1468, 0.6588, 0.5523], ["O", "8c", 0.2058, 0.5246, 0.8753]], "relaxed_in": "r²SCAN", "starting_structure": "a calculated one from the Materials Project"}, "ground_state": {"method": "r²SCAN", "program": "dft", "energy_above_hull_meV_per_atom": 32, "magnetic_order": "none"}, "notes_on_the_results": {"notes": ["The optical frequencies at Γ are without the shift of the longitudinal modes, which takes none above the highest.", "The zone's boundary is listed only where a wave doubles the cell. The softest mode there has 84% of its kinetic energy on In and 16% on O, and moves the atoms mostly along b.", "The spectrum has no gap wider than 6 cm⁻¹.", "The remaining notes are on the crystal's structure and ground state.", "The crystal lies 32 meV per atom above another structure of this formula, a measured one (COD 2310009) in space group Ia-3."]}, "run_times": {"this_property": ["r²SCAN single point, 136 runs: from 25 s (40 atoms, 64 k-points) to 4.5 min (80 atoms, 32 k-points) on 16 vCPUs (Intel Xeon), summing to 3.5 h.", "r²SCAN DFPT permittivity and Born charges with their ground state (40 atoms, 32 k-points, further k-points of its own for the field's response): 2.3 min on 16 vCPUs (AMD EPYC).", "phonopy, phonon spectrum and thermal properties from given force constants (40 atoms): 8 s on 4 vCPUs (AMD EPYC).", "phonopy, phonon density of states from given force constants (40 atoms): 3 s on 4 vCPUs (AMD EPYC).", "phonopy, phonon dispersion from given force constants (40 atoms): 2 s on 4 vCPUs (AMD EPYC).", "Together these used 56 vCPU-hours."]}}